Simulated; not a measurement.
{"formula": "ZnGeAs2", "space_group": "I-42d", "property": "the elastic constants, and the bulk, shear and Young's moduli, in HSE06", "method": {"name": "small strains in HSE06, starting from the crystal as relaxed in HSE06", "program": "dft", "run_in": "HSE06", "as_run": ["The DFT code strained the relaxed crystal in HSE06. Its stresses are corrected for a coarse k-mesh by runs of r²SCAN."], "in_general": "The crystal is relaxed in HSE06, with D3 dispersion if its ground state is in HSE06+D3 or has layers, chains or molecules, and strained slightly along each independent direction, in its magnetic order. Each cell's atoms are relaxed on a coarse k-mesh, and r²SCAN's change of stress on a fine one corrects for that, except in magnetic, correlated or nearly gapless insulators. The moduli are Hill's means at 0 K. The DFT code relaxes the crystal and each strained cell's atoms, and gives the stresses. Our own scripts combine them and fit the constants."}, "notes": ["The DFT code strained the relaxed crystal in HSE06. Its stresses are corrected for a coarse k-mesh by runs of r²SCAN."], "values": {"bulk_modulus_in_HSE06_in_GPa": 69, "shear_modulus_in_HSE06_in_GPa": 43, "Young's_modulus_in_HSE06_in_GPa": 107}, "structure": {"cell": {"a": 5.701, "c": 11.209}, "sites": [["Zn", "4a", 0, 0, 0], ["Ge", "4b", 0, 0, 0.5], ["As", "8d", 0.254, 0.25, 0.125]], "relaxed_in": "HSE06", "starting_structure": "a measured one from the Crystallography Open Database"}, "notes_on_the_results": {"notes": ["Elastic constants in GPa (atoms relaxed under strains of about 1%, x along a and y in the plane of a and b): C₁₁ = 109, C₁₂ = 47.6, C₁₃ = 49.3, C₃₃ = 108, C₄₄ = 56.2, C₆₆ = 54.5.", "A polycrystal, by Hill's mean: bulk modulus 68.7 GPa, shear modulus 43.4 GPa, Young's modulus 107 GPa, Poisson's ratio 0.24.", "Held at the hybrid's lattice and not its own, and with its atoms relaxed, r²SCAN gives a bulk modulus of 66.4 GPa and a shear modulus of 43.4 GPa."]}, "run_times": {"this_calculation": ["r²SCAN relaxation in a fixed cell for the elastic constants, 5 runs (8 atoms, 288 k-points): from 25 s to 72 s (both of those: 4 steps) on 16 vCPUs, summing to 4.2 min.", "HSE06 relaxation in a fixed cell for the elastic constants, 4 runs (8 atoms, 75 k-points): from 3.0 min to 6.5 min (both of those: 2 steps) on 16 vCPUs (Intel Xeon), summing to 19 min.", "r²SCAN single point for the elastic constants, 8 runs (8 atoms): from 9 s (75 k-points) to 60 s (288 k-points) on 4 vCPUs (Intel Xeon), summing to 4.1 min.", "Together these used 6.5 vCPU-hours."]}}